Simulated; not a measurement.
{"formula": "Ba3Mg7Ge4", "space_group": "C2/m", "property": "optical response and colour of a metal", "method": {"name": "r²SCAN", "program": "dft", "known_error": "In our tests on 21 metals, its reflectance near 633 nm missed the measured one by 4 percentage points in the median, but by 19 to 28 in copper, TiN and AuAl₂, and in an earlier test by 38 in VN."}, "notes": ["The spectrum is that of independent particles, without local fields or spin–orbit coupling. The free electrons' damping isn't calculated, but taken as 0.1 eV. The transitions between bands are smeared by 0.1 eV, and their lifetimes, which would smooth peaks and dips, are left out.", "A reflectance is a flat surface's at normal incidence, and the colour is that of its mirror reflection in daylight. They and ε are means over polarisations. The film is free-standing and has that mean ε, and the sunlight is AM1.5G. The sphere is far smaller than the wavelength, and a value for a range is a mean over photon energy.", "The lowest plasmon is taken as the first energy at which ε₁ rises through zero with an ε₂ under 2, or under 5 if that zero is sharp. The strongest peak of energy loss can lie far higher. Over 8 eV ε₁ often grazes zero, so the plasmon can be many eV wide, and another zero could have counted. Its energy hasn't been tested against measurement."], "structure": {"cell": {"a": 17.831, "b": 4.634, "c": 10.808, "beta": 125.04}, "sites": [["Ba", "2a", 0, 0, 0], ["Ba", "4i", 0.3036, 0, 0.2987], ["Mg", "2c", 0, 0, 0.5], ["Mg", "4i", 0.1652, 0, 0.4268], ["Mg", "4i", 0.3187, 0, 0.9809], ["Mg", "4i", 0.4934, 0, 0.7045], ["Ge", "4i", 0.1247, 0, 0.8431], ["Ge", "4i", 0.3443, 0, 0.7223]], "relaxed_in": "r²SCAN", "starting_structure": "a calculated one from the Alexandria database"}, "values": {"unscreened_plasma_energy_of_free_electrons_eV": 1.94, "least_unscreened_plasma_energy_over_polarisations_eV": 1.41, "polarisation_of_plasmon_and_onset": "in the direction in which the crystal conducts best", "lowest_plasmon_eV": 11.5, "interband_onset_eV": null, "reflectance_percent": {"450 nm": 52, "550 nm": 50, "633 nm": 49, "650 nm": 49}, "permittivity_at_633_nm": {"ε1": 6.2, "ε2": 19}, "interband_ε2": {"0.5 eV": 22, "0.75 eV": 21, "1 eV": 21, "1.25 eV": 23, "1.5 eV": 21, "2 eV": 19, "3 eV": 15, "5 eV": 4.7}, "colour_CIELAB": {"L*": 76, "a*": 0, "b*": -2, "C*": 2}, "sunlight_absorbed_by_an_opaque_piece_percent": 49, "daylight_through_a_10_nm_film_percent": 24, "width_of_hyperbolic_range_eV": 0.0, "absorption_of_a_small_sphere_in_water_um2_per_um3": {"400 to 700 nm": 14, "700 to 1350 nm": 4.8}, "mean_interband_ε2_from_800_to_2500_nm": 22}, "ground_state": {"method": "r²SCAN", "program": "dft", "energy_above_hull_meV_per_atom": 74, "magnetic_order": "none"}, "notes_on_the_results": {"notes": ["The free electrons' plasma energy is 1.94 eV (2.3 along b, 1.9 at 54° from c and 1.4 at 19° from a). The plasmon is given for light polarised in the direction in which the crystal conducts best. That polarisation's ε₁ first rises through zero at 0.51 eV, but with an ε₂ of 22 that is too damped to count as a plasmon. The lowest zero that is sharp, or has little loss, is the plasmon at 11.50 eV.", "For light polarised in the direction in which the crystal conducts best, the ε₂ of the transitions between bands is already over 1 at 0.3 eV, the lowest energy that is looked at, so no onset is given. A clear window, in which it stays under 1 just above the plasmon, is looked for only where the plasmon lies under 5 eV.", "At 633 nm, by axis, ε is −0.44 + 18i at 15° from c, 8.5 + 23i along b and 11 + 16i at 20° from a. Depending on the polarisation, the reflectance runs from 44 to 52%, a contrast of 8 points.", "The absorption of a small sphere of it in water has no strong, clear peak between 0.5 and 5 eV, but rises to 113 μm² per μm³ by 5 eV. The sphere's plasmon needs ε₁ near −3.5 and a small ε₂.", "From 1.65 eV to 2.03 eV, ε₁ is negative for one polarisation and positive for another, and that is the widest of several such stretches. But to count as hyperbolic it has to be larger in size than ε₂ in both, and no such range is 0.05 eV wide. Within that stretch it comes nearest at 1.76 eV, where ε is −1.3 + 22i at 21° from c and 8.8 + 14i at 14° from a."]}, "run_times": {"this_property": ["r²SCAN single point with independent-particle optics (14 atoms, 160 k-points, 80-point k-mesh for the optics, 195 bands, k·p interpolation between the k-points): 35 s on 16 vCPUs (AMD EPYC)."]}}